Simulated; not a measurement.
{"series": "The residual resistivity of Mo (bcc) with Nb on sites of Mo", "what_changes": "their number", "about": "These values are gathered from the members' own records, and the series may have further members that aren't given here. A pair of members is compared in the methods that have both. The methods disagree on it if two put it in opposite orders, each by more than any stated margin, and it's otherwise too close to tell if one is within that margin. Signs are counted likewise. A percentage is null where the mean size is within the margin. Agreement between methods doesn't show that they're right.", "quantities": [{"quantity": "the residual resistivity, in µΩ·cm", "methods_and_checks": ["The Kubo–Greenwood formula on plane-wave DFT in VASP, with our own extrapolation from an added scattering rate η to none, in three random supercells of about 200 sites, with their atoms at rest after relaxations by a learned potential and then PBEsol. The cells' scatter leaves a value unsure by several per cent or more, in all the methods alike, so close members' order is unsure. We didn't calculate whether a crystal would hold so much disorder. We compared about 680 of our results with about 3 defects for each 100 sites, in PBEsol, with the dilute limit by another method and program, which they needn't match exactly. In hosts with ample carriers, about 530 defects with no spin gave a median of 0.99 times that limit, with four fifths between 0.78 and 1.22 times, and all between 0.3 and 2.5. Another 70 weak scatterers, whose limit is under 5 µΩ·cm, gave 0.8 to 2.3 times, and 34 that were run with spin 0.2 to 1.9. In semimetals and other hosts with few carriers, 46 gave 0.1 to 3.3 times. That leaves out the cases that we call unresolved and ten whose guests lay in another place, and no larger amount was compared. The functionals share these errors, so their spread is no bound on them. This method narrowly passed its lab check on crystals. r²SCAN (or PBEsol, for three with moments) was off by a factor of 1.32 on average, where our limit for passing is 1.35, against the measured residual resistivities of 21 crystals with 2 to 26% of vacancies or solutes. It gave 0.6 to 1.3 times the measured value, but 3.5 times for one nitride whose perfect crystal is unstable. It put in the right order all ten pairs that differ only in amount, and whose measured values differ by over 20%. None had interstitials or exchanged atoms, and none was of NiAl, TiN, Ru, Mo, Rh or Ir."], "members": [{"member": "6.0 for each 100 of all its sites", "note": "In PBEsol and LDA a higher range of η moves the value by over 20%.", "r²SCAN": 2.0, "PBEsol": 1.9, "LDA": 1.8}, {"member": "12.0 for each 100 of all its sites", "r²SCAN": 3.1, "PBEsol": 3.0, "LDA": 3.0}, {"member": "25.0 for each 100 of all its sites", "note": "In r²SCAN a higher range of η moves the value by over 20%.", "r²SCAN": 5.0, "PBEsol": 4.7, "LDA": 4.6}], "agreement": {"margin": 2.0, "all methods": {"on_each_member's_sign": {"agree": 2, "disagree": 0, "too_close_to_tell": 1}, "on_each_pair's_order": {"agree": 1, "disagree": 0, "too_close_to_tell": 2}}, "PBEsol against r²SCAN": {"on_each_member's_sign": {"agree": 2, "disagree": 0, "too_close_to_tell": 1}, "on_each_pair's_order": {"agree": 1, "disagree": 0, "too_close_to_tell": 2}, "mean_difference": -0.167, "mean_absolute_difference_as_percent_of_the_mean_size": 5.0, "mean_absolute_difference_in_changes_between_members_as_percent_of_their_mean_size": null}, "LDA against r²SCAN": {"on_each_member's_sign": {"agree": 2, "disagree": 0, "too_close_to_tell": 1}, "on_each_pair's_order": {"agree": 1, "disagree": 0, "too_close_to_tell": 2}, "mean_difference": -0.233, "mean_absolute_difference_as_percent_of_the_mean_size": 6.9, "mean_absolute_difference_in_changes_between_members_as_percent_of_their_mean_size": null}}}]}